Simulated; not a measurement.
{"title": "HCl breaking the Si–Si chain bond of (*Si)(*SiH)SiF₂, on Si(110), with one H on each top Si atom (after 1 HF)", "sort": "cleavage of a chain bond", "process": "chemical etching, by neutral molecules or atoms in a vacuum, with no ions, light or solvent", "equation": "(*Si)(*SiH)SiF₂ + HCl(g) → (*Si)SiClF₂ + *SiH₂", "notation": "A star marks an atom that is bound to the rest of the solid, a dot a dangling bond, and (g) one molecule or atom in the gas.", "surface": "Si(110), with one H on each top Si atom. On the reacting Si atom, F took the place of H. The surface had already been through (*Si)(*SiH)₂SiF + HF(g) → (*Si)(*SiH)SiF₂ + *SiH₂. Each earlier step gave the lowest such product that a search found, whatever its barrier.", "molecules": ["HCl, hydrogen chloride"], "series": [{"series": "A molecule breaks one of a surface atom's bonds (the proton's relay: none; the surface: Si(110), with one H on each top Si atom; the site: 1; the bond: to *SiH (a chain bond); the atom's end groups: F₂; the atom's bonds to the solid: 2; the earlier steps: 1 × HF)", "what_changes": "the etchant", "here": "HCl"}, {"series": "A molecule breaks one of a surface atom's bonds (the etchant: HCl; the proton's relay: none; the surface: Si(110), with one H on each top Si atom; the site: 1; the atom's end groups: F₂; the atom's bonds to the solid: 2; the earlier steps: 1 × HF; the kind of bond: one to the solid)", "what_changes": "the bond", "here": "to *SiH (a chain bond)"}, {"series": "A molecule breaks one of a surface atom's bonds (the etchant: HCl; the proton's relay: none; the atom's end groups: F₂; the atom's bonds to the solid: 2; the earlier steps: 1 × HF; the kind of bond: one to the solid)", "what_changes": "the surface and its site, and where an atom has unlike bonds the one that breaks", "here": "Si(110), with one H on each top Si atom; site 1; (*Si)(*SiH)SiF₂; bond to *SiH (a chain bond)"}, {"series": "A molecule breaks one of a surface atom's bonds (the etchant: HCl; the proton's relay: none; the surface: Si(110), with one H on each top Si atom; the site: 1; the atom's end groups at first: F; the kind of bond: one to the solid; the earlier steps' gas: HF)", "what_changes": "the number of earlier steps on that atom, and where an atom has unlike bonds the one that breaks", "here": "1, (*Si)(*SiH)SiF₂, bond to *SiH (a chain bond)"}], "method": {"slab": "The slab was cut from the bulk crystal, with 5 atomic layers and an H-capped back. The lowest layer and its H are held. For this record DFT relaxed all but the 24 held atoms of the slab's 86 (Si₆₀H₂₄F₂), in a periodic cell of 11.53 by 10.87 Å at 90° (1.25 nm²) that is 25 Å high. The cell's sides and the held atoms' places were set beforehand, with our DFT code, another plane-wave PAW code.", "dft": "Plane-wave PAW DFT in VASP 6.6.1, with a cutoff of 500 eV, a 2×2 mesh of k-points shifted from Γ by 0.5 and 0.5 of a step, Gaussian smearing of 0.01 eV and a dipole correction. Each gas is one molecule in a box, at the same cutoff. The PAW datasets are VASP's Cl_h, F_GW_new, H_GW and Si, whose projectors are applied in real space on slabs. Structures were converged on r²SCAN+rVV10's own forces, to 0.03 eV/Å unless a doubt says otherwise, by our optimiser, in which a learned potential only chooses the next point. Each energy is then a single point from a fresh start, with its total moment held at a whole number. Where a closed shell on a slab had orbitals that polarise easily, or a narrow gap, a start with opposed moments was tried too, and a triplet if that won, if the gap was narrow or, in r²SCAN+rVV10, if one atom had filled and empty levels close together. A molecule with a small gap was tried at other total moments. Other methods began from r²SCAN+rVV10's moments, and on a slab kept an open shell's total. The lowest state is given, and that search can miss a lower one. The values in HSE06-D3(BJ), rev-vdW-DF2 and RPBE are such single points on r²SCAN+rVV10's structures, and not those methods' own minima or saddles. RPBE has no dispersion term, so can put a state that dispersion binds, as it does a large adsorbed molecule, far too high. Short launches in RPBE start each run, seed its spins, and print the charges of r²SCAN+rVV10's orbitals, which they then hold still. Their energies and forces, of which VASP can warn, aren't used. HSE06's exact exchange is on VASP's coarser grid (PRECFOCK = Fast), which by an estimate puts about 1% of such cases off by 0.02 to 0.05 eV, or over 10% of a small value.", "search": "Paths were searched with the potential PET-MAD (PET-MAD-S 1.6, learned from r²SCAN without spin), with D3(BJ) added. From 1 choice of reacting atoms it relaxed 98 poses with the bonds half made, tried to climb from 4 of them to saddles, and drove the bonds from 10 other starts, and found 5 paths, repeats included. 2 of the lowest paths were then tried in DFT. The record gives one that runs downhill from the gas if there is one, and otherwise the lowest, preferring those without side reactions. Each saddle has a negative curvature in DFT, and was followed down on both sides. A lower path, or another reaction altogether, may exist. Any barrier between the gas and the path's start wasn't searched for in DFT. Beside those counts, a second search from 23 new starts, with another learned potential, offered DFT one further path. The lowest product was also sought by a second search, from new starts.", "clusters": "A value “on a cluster” is the slab's in HSE06-D3(BJ), plus the named method's less HSE06-D3(BJ)'s on H15ClF2Si6, which is cut from each structure around the reacting atoms, with H on its 10 cut bonds. A gas is its own cluster. Those runs are PySCF's, all-electron and scalar-relativistic (X2C), with density fitting and no counterpoise correction. The functionals are in x2c-TZVPPall with added diffuse functions, and the VV10 and rVV10 terms are evaluated on densities that were converged without them. CCSD(T) is on restricted Hartree–Fock orbitals in x2c-TZVPPall, with a frozen core, and without the empty natural orbitals that MP2 and HSE06 hardly fill. MP2 adds those orbitals and the step to x2c-QZVPPall with diffuse functions, without extrapolating. Whatever the cluster leaves out, such as most of a molecule's binding by dispersion, stays the hybrid's. As a test of the cut, the change from r²SCAN+rVV10 to HSE06-D3(BJ) in the barrier differs by 0.02 eV between cluster and slab, or 2% of that value. In six steps of deposition, ωB97M-V's values on a cluster lay a mean 0.07 eV (6%) from its values on the whole slab in our DFT code, mostly binding more, and 0.19 eV (25%) for one adsorption.", "zero_point_terms": "They are harmonic, from the vibrations of 11 atoms at and around the reacting bonds, with all the others held. DFT's are from central differences of 0.03 Å, which soften the turning of an X–H, so that a free H₂'s or HF's reads up to about 200i cm⁻¹. "}, "known_errors": ["Where 17 saddles from the same search were set against experiments, mostly for small molecules on silicon and metals, r²SCAN+rVV10's energy from the gas was off by 0.38 eV on average (70% of their mean size), and too low in 16. Against seven measured activation energies of eliminations from silanes, halodisilanes and germanes in the gas, r²SCAN+rVV10 with zero-point terms was off by 0.18 eV on average (8%), and missed our mark on the changes between like reactions (0.28 eV off, or about 100% of their mean size). On those molecules ωB97M-V (7%) and CCSD(T) (5%) met our marks. The highest step of one atom's removal didn't predict the measured activation energies of eight whole etches of Si and SiO₂, and missed our mark. Three of those, all by halogens or their atoms, had a stage for which no path to a stable product was found, and the other five were off by 0.8 eV on average (about 80%). These checks, and any counts of repeated searches, are from calculations in our DFT code, another code. The quickest 26 of 28 steps that were searched afresh in both codes had the same sort of outcome, though in one a search found only a part of the path. Their r²SCAN+rVV10 barriers and other energies differed by a mean 0.018 eV (under 2%), and by at most 0.05 eV but for two reaction energies (0.13 and 0.28 eV), whose searches probably found different products. The other 2 weren't compared.", "In a random 44 steps with a whole barrier, a harder search from another seed moved that by a mean 0.04 eV (3%), and lowered no highest saddle by over 0.05 eV, but in two it found only a barrier 0.3 or 0.5 eV (5 or 48%) higher. Of eight with a partial or stray path, it lowered one by 1.05 eV (75% of those barriers' mean). Of 11 with no barrier, it gave a saddle in one. ", "Energies are electronic ones, extrapolated to no smearing, with no zero-point, thermal or entropy terms and no spin–orbit coupling. They hold for this slab and coverage, and the slab's size wasn't varied for this case.", "A surface that earlier steps prepared may not be in its lowest form. ", "An earlier step can leave the site far uphill, by up to 4 eV on diamond and SiC and about 1 eV on H-ended (110) faces of Si and Ge. The next step can relieve that strain, which may then be half or more of its reaction energy."], "reacting_bonds": {"mechanism_searched": "The reacting Si atom gains Cl, and the Si atom from which it parts gains H.", "site_and_mechanism": "directly", "bonds_to_form": ["Si49–Cl87", "Si58–H88"], "bonds_to_break": ["Cl87–H88", "Si49–Si58"]}, "outcome": "One saddle was found on the path.", "values": [{"quantity": "barrier", "definition": "The energy of the saddle less that of the adsorbed complex. The path itself starts 0.09 eV above the latter, and no barrier between those two was calculated.", "eV": {"r²SCAN+rVV10": 1.24, "CCSD(T) on a cluster": 1.69, "HSE06-D3(BJ)": 1.44, "rev-vdW-DF2": 1.21, "RPBE": 1.49, "ωB97M-V on a cluster": 1.61}, "agreement": "The slab's 3 methods with dispersion span 0.23 eV, or 19% of r²SCAN+rVV10's value.", "zero_point_term_to_add_eV": {"r²SCAN+rVV10": -0.06}}, {"quantity": "saddle's energy from the gas", "definition": "The energy of the saddle less that of the reactants apart. It's negative where the saddle lies below the gas's level.", "eV": {"r²SCAN+rVV10": 1.04, "CCSD(T) on a cluster": 1.49, "HSE06-D3(BJ)": 1.21, "rev-vdW-DF2": 1.01, "RPBE": 1.47, "ωB97M-V on a cluster": 1.41}, "agreement": "The slab's 3 methods with dispersion agree on the sign, and span 0.20 eV, or 19% of r²SCAN+rVV10's value. RPBE, without dispersion, has the same sign as r²SCAN+rVV10.", "zero_point_term_to_add_eV": {"r²SCAN+rVV10": -0.02}}, {"quantity": "reverse barrier", "definition": "The energy of the saddle less that of the path's end.", "eV": {"r²SCAN+rVV10": 1.14, "CCSD(T) on a cluster": 1.43, "HSE06-D3(BJ)": 1.21, "rev-vdW-DF2": 1.03, "RPBE": 0.94, "ωB97M-V on a cluster": 1.45}, "agreement": "The slab's 3 methods with dispersion span 0.18 eV, or 16% of r²SCAN+rVV10's value.", "zero_point_term_to_add_eV": {"r²SCAN+rVV10": -0.1}}, {"quantity": "adsorption energy", "definition": "The energy of the adsorbed complex less that of the reactants apart. It's negative where the gas binds, before it reacts. Only places near the reacting sites were searched.", "eV": {"r²SCAN+rVV10": -0.21, "CCSD(T) on a cluster": -0.19, "HSE06-D3(BJ)": -0.22, "rev-vdW-DF2": -0.2, "RPBE": -0.02, "ωB97M-V on a cluster": -0.19}, "agreement": "The slab's 3 methods with dispersion agree on the sign, and span 0.02 eV, or 10% of r²SCAN+rVV10's value.", "zero_point_term_to_add_eV": {"r²SCAN+rVV10": 0.04}}, {"quantity": "reaction energy", "definition": "The energy of the path's end less that of the reactants apart. It's negative where the step releases energy. The product is the minimum in which this path ends, and may not be the lowest.", "eV": {"r²SCAN+rVV10": -0.1, "CCSD(T) on a cluster": 0.06, "HSE06-D3(BJ)": 0.0, "rev-vdW-DF2": -0.02, "RPBE": 0.53, "ωB97M-V on a cluster": -0.04}, "agreement": "The slab's 3 methods with dispersion span 0.10 eV. RPBE, without dispersion, has the opposite sign to r²SCAN+rVV10. CCSD(T) on a cluster has the opposite sign to r²SCAN+rVV10.", "zero_point_term_to_add_eV": {"r²SCAN+rVV10": 0.08}}, {"quantity": "reaction energy to the lowest product found", "definition": "The same equation's energy, to the lowest product of a separate search over sites and conformers, which a learned potential proposed and DFT relaxed. No path to that product was calculated. This case's series take this value. Its route or site: directly. In it Si49 is bonded to F85, F84, Cl87 and Si46; Si58 is bonded to H88, H81, Si40 and Si51; Cl87 is bonded to Si49; H88 is bonded to Si58.", "eV": {"r²SCAN+rVV10": -0.22, "HSE06-D3(BJ)": -0.15, "rev-vdW-DF2": -0.13, "RPBE": 0.54}, "agreement": "The slab's 3 methods with dispersion agree on the sign, and span 0.09 eV, or 41% of r²SCAN+rVV10's value. RPBE, without dispersion, has the opposite sign to r²SCAN+rVV10."}], "rate_constants": {"about": "log₁₀ of rates in s⁻¹ over one saddle at one site, by harmonic transition-state theory. Each takes its method's energies, and r²SCAN+rVV10's quantum vibrations of the atoms that the zero-point terms cover, with those under 50 cm⁻¹ raised to that. The spread is that of the methods with dispersion. It isn't the whole error, since tunnelling, other paths, anharmonic motion and the other atoms' entropy are left out. None is given where a barrier is too low for the theory, or from a molecule that the method binds by under 3kT. They haven't been checked against measurements, and aren't rates of growth or etching.", "tables": [{"of": "From the gas over the saddle. It's for a free site and an ideal gas at 1 Torr, and holds while adsorbed molecules mostly desorb again. None is given where they would mostly fill the site.", "rates": [{"celsius": 25, "log10_per_second": {"r²SCAN+rVV10": -14.3, "CCSD(T) on a cluster": -22.1, "HSE06-D3(BJ)": -17.3, "rev-vdW-DF2": -13.8, "RPBE": -21.6, "ωB97M-V on a cluster": -20.7}, "spread_in_decades": 8.3}, {"celsius": 250, "log10_per_second": {"r²SCAN+rVV10": -7.0, "CCSD(T) on a cluster": -11.4, "HSE06-D3(BJ)": -8.7, "rev-vdW-DF2": -6.7, "RPBE": -11.1, "ωB97M-V on a cluster": -10.6}, "spread_in_decades": 4.7}, {"celsius": 600, "log10_per_second": {"r²SCAN+rVV10": -2.9, "CCSD(T) on a cluster": -5.6, "HSE06-D3(BJ)": -3.9, "rev-vdW-DF2": -2.8, "RPBE": -5.4, "ωB97M-V on a cluster": -5.1}, "spread_in_decades": 2.8}]}, {"of": "From the adsorbed complex over the saddle. The molecule can desorb instead, so this doesn't rank gases by how readily they react.", "rates": [{"celsius": 25, "log10_per_second": {"r²SCAN+rVV10": -8.1, "CCSD(T) on a cluster": -15.6, "HSE06-D3(BJ)": -11.4, "rev-vdW-DF2": -7.6, "RPBE": null, "ωB97M-V on a cluster": -14.3}, "spread_in_decades": 8.0}, {"celsius": 250, "log10_per_second": {"r²SCAN+rVV10": 0.4, "CCSD(T) on a cluster": -3.9, "HSE06-D3(BJ)": -1.5, "rev-vdW-DF2": 0.7, "RPBE": null, "ωB97M-V on a cluster": -3.1}, "spread_in_decades": 4.6}]}, {"of": "Backwards from the path's end over the saddle.", "rates": [{"celsius": 25, "log10_per_second": {"r²SCAN+rVV10": -4.6, "CCSD(T) on a cluster": -9.6, "HSE06-D3(BJ)": -6.0, "rev-vdW-DF2": -2.8, "RPBE": -1.3, "ωB97M-V on a cluster": -10.0}, "spread_in_decades": 7.2}, {"celsius": 250, "log10_per_second": {"r²SCAN+rVV10": 3.1, "CCSD(T) on a cluster": 0.2, "HSE06-D3(BJ)": 2.4, "rev-vdW-DF2": 4.1, "RPBE": 5.0, "ωB97M-V on a cluster": 0.0}, "spread_in_decades": 4.1}, {"celsius": 600, "log10_per_second": {"r²SCAN+rVV10": 7.3, "CCSD(T) on a cluster": 5.6, "HSE06-D3(BJ)": 6.8, "rev-vdW-DF2": 7.9, "RPBE": 8.4, "ωB97M-V on a cluster": 5.4}, "spread_in_decades": 2.5}]}]}, "states": {"about": "All of these are r²SCAN+rVV10's, unless a key names another method. An atom's number is its place in the cell, and a bonded neighbour is any atom within about 1.3 times the sum of the covalent radii, which at a saddle can be a mere contact. Energies count from the surface before the step, with any arriving gas far away. An imaginary wavenumber is from DFT's curvature along a direction that the optimiser's model gave, so its size is roughly a lower limit. Stiff vibrations are the harmonic ones above 1300 cm⁻¹, of the atoms around the reacting bonds alone. A slab's gap and edges are those of the whole thin slab at its k-points, surface states and underside included, so they aren't the material's own. Those points omit Γ, so they can overstate even the slab's gap, and serve only to compare states. Where a molecule has no bound empty level, its LUMO is a state of its box. The dipole is the whole cell's, and is positive where its positive end is on top. Bader's charges are left out where their basins were doubtful, and on a slab with covalent bonds between like atoms, where their signs can mislead. Hirshfeld's are on another scale, and are usually several times smaller. ", "in_order": [{"state": "the surface before the step", "is": "a minimum", "lengths_Å": {"Si49–Si58": 2.35}, "stiff_vibrations_per_cm": [2155, 2170], "bonded_neighbours_Å": {"Si49": "F85 1.62, F84 1.62, Si58 2.35, Si46 2.38", "Si58": "H81 1.49, Si51 2.35, Si49 2.35, Si40 2.36"}, "hirshfeld_charges_e": {"Si49": 0.3, "Si58": 0.07}, "gap_eV": {"r²SCAN+rVV10": 2.05, "HSE06-D3(BJ)": 2.49}, "band_edges_from_the_vacuum_eV": {"r²SCAN+rVV10": {"highest_filled": -5.5, "lowest_empty": -3.45}, "HSE06-D3(BJ)": {"highest_filled": -5.75, "lowest_empty": -3.26}}, "dipole_e_Å": -0.15}, {"state": "the arriving gas", "is": "a molecule of HCl", "lengths_Å": {"Cl87–H88": 1.28}, "stiff_vibrations_per_cm": [2979], "bonded_neighbours_Å": {"Cl87": "H88 1.28", "H88": "Cl87 1.28"}, "hirshfeld_charges_e": {"Cl87": -0.11, "H88": 0.11}, "homo_lumo_gap_eV": {"r²SCAN+rVV10": 7.79, "HSE06-D3(BJ)": 8.3}}, {"state": "the adsorbed complex", "is": "a minimum off the path, the lowest that was found with the gas whole, which may lie at another site", "energy_eV": -0.21, "lengths_Å": {"Cl87–H88": 1.29, "H88–F84": 1.93, "Cl87–F84": 3.21}, "stiff_vibrations_per_cm": [2158, 2170, 2865], "bonded_neighbours_Å": {"F84": "Si49 1.64", "Cl87": "H88 1.29", "H88": "Cl87 1.29"}, "hirshfeld_charges_e": {"F84": -0.15, "Cl87": -0.13, "H88": 0.08}, "gap_eV": {"r²SCAN+rVV10": 2.05, "HSE06-D3(BJ)": 2.49}, "dipole_e_Å": -0.42}, {"state": "the path's start", "is": "a minimum", "energy_eV": -0.12, "lengths_Å": {"Si49–Cl87": 4.44, "Si58–H88": 3.07, "Cl87–H88": 1.28, "Si49–Si58": 2.36}}, {"state": "the saddle", "is": "a saddle", "energy_eV": 1.04, "lengths_Å": {"Si49–Cl87": 2.6, "Si58–H88": 1.76, "Cl87–H88": 1.67, "Si49–Si58": 2.69}, "angles_deg": {"H88–Cl87–Si49": 43, "Si58–Si49–Cl87": 79, "Cl87–H88–Si58": 160, "Si49–Si58–H88": 41}, "imaginary_wavenumber_per_cm": 679, "stiff_vibrations_per_cm": [2140, 2184], "bonded_neighbours_Å": {"Si49": "F84 1.60, F85 1.61, H86 1.78, H88 1.78, Si46 2.43, Si58 2.69, Cl87 2.60", "Si58": "H81 1.50, H88 1.76, Si51 2.33, Si40 2.35, Si49 2.69", "Cl87": "H88 1.67, Si49 2.60", "H88": "Cl87 1.67, Si58 1.76, Si49 1.78"}, "hirshfeld_charges_e": {"Si49": 0.33, "Si58": 0.1, "Cl87": -0.17, "H88": -0.01}, "gap_eV": {"r²SCAN+rVV10": 1.93, "HSE06-D3(BJ)": 2.38}, "dipole_e_Å": -0.47}, {"state": "the path's end", "is": "a minimum", "energy_eV": -0.1, "lengths_Å": {"Si49–Cl87": 2.12, "Si58–H88": 1.5, "Cl87–H88": 2.65, "Si49–Si58": 3.17}, "stiff_vibrations_per_cm": [2085, 2184, 2216], "bonded_neighbours_Å": {"Si49": "F85 1.61, F84 1.61, H86 1.83, H88 1.83, Cl87 2.12, Si46 2.49", "Si58": "H81 1.48, H88 1.50, Si51 2.31, Si40 2.32", "Cl87": "Si49 2.12", "H88": "Si58 1.50, Si49 1.83"}, "hirshfeld_charges_e": {"Si49": 0.36, "Si58": 0.15, "Cl87": -0.12, "H88": -0.09}, "gap_eV": {"r²SCAN+rVV10": 1.9, "HSE06-D3(BJ)": 2.34}, "dipole_e_Å": -0.31, "other_bonds_since_the_reactants": "Si49–H88 formed"}]}, "structures": {"about": "Positions in Å of the reacting groups and the atoms that hold them, with the vacuum along +z. The minima and saddles are r²SCAN+rVV10's. The slab is periodic in its plane, so two bonded atoms may be printed a cell apart.", "the path's start": "Si40 7.65 6.77 12.97; Si46 5.81 2.65 13.04; Si49 6.19 3.69 15.15; Si51 9.69 4.12 14.89; Si58 7.75 5.44 14.92; H81 7.77 6.36 16.11; F84 7.15 2.65 15.93; F85 5.01 3.69 16.25; H86 5.01 4.96 14.33; Cl87 5.74 6.45 18.60; H88 6.50 6.35 17.57", "the saddle": "Si40 7.65 6.78 12.93; Si46 5.84 2.74 13.07; Si49 5.95 3.67 15.31; Si51 9.65 4.06 14.86; Si58 7.85 5.54 14.90; H81 8.15 6.55 15.97; F84 7.07 2.77 16.03; F85 4.62 2.97 15.88; H86 4.97 5.06 14.79; Cl87 5.77 5.03 17.52; H88 6.57 5.16 16.07", "the path's end": "Si40 7.73 6.86 12.85; Si46 5.76 2.72 13.16; Si49 5.77 3.50 15.53; Si51 9.67 4.10 14.86; Si58 7.97 5.67 14.82; H81 7.93 6.54 16.02; F84 7.06 2.64 15.94; F85 4.49 2.64 15.96; H86 4.84 4.89 14.78; Cl87 5.77 4.74 17.25; H88 6.69 4.89 14.77"}, "run_times": ["search for the lowest product with the learned potential PET-MAD and D3(BJ), 2 runs (86 to 88 atoms): 248 to 290 s each on 16 vCPUs (AMD EPYC).", "relaxations with the learned potential PET-MAD and D3(BJ) (86 atoms): 125 s on 8 vCPUs (AMD EPYC).", "search for the step's paths with the learned potential PET-MAD and D3(BJ) (88 atoms): 997 s on 16 vCPUs (AMD EPYC).", "starts for a second search with the learned potential PET-MAD and D3(BJ) (88 atoms): 255 s on 8 vCPUs (AMD EPYC).", "searches for saddles and their ends with a learned potential, and not DFT (88 atoms): 48 s on one shared H100.", "single points on a second search's paths with the learned potential PET-MAD and D3(BJ) (88 atoms): 44 s on 4 vCPUs (AMD EPYC).", "first guesses at the step's saddles with the learned potential PET-MAD and D3(BJ) (88 atoms): 302 s on 16 vCPUs (AMD EPYC).", "relaxations with a learned potential, and not DFT (88 atoms): 24 s on one shared H100.", "checks of the proposed structures with the learned potential PET-MAD and D3(BJ) (88 atoms): 21 s on 8 vCPUs (AMD EPYC).", "single points of a molecule or a capped cluster in HSE06-D3(BJ), ωB97M-V, r²SCAN+rVV10, in a triple-zeta basis, in PySCF, 5 runs (2 to 24 atoms): 6 to 305 s each on 8 vCPUs (AMD EPYC, Intel Xeon).", "CCSD(T) of a molecule or a capped cluster in a triple-zeta basis, with MP2 in a quadruple-zeta one, in PySCF, 4 runs (22 to 24 atoms): 997 to 1,505 s each on 16 vCPUs (AMD EPYC, Intel Xeon).", "CCSD(T) of a molecule or a capped cluster in a triple-zeta basis, with MP2 in a quadruple-zeta one, in PySCF (2 atoms): 8 s on 8 vCPUs (AMD EPYC)."]}